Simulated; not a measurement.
{"formula": "Ag3NbS4", "space_group": "P-43m", "property": "point defect", "of": {"defect": "Nb on Ag's site"}, "method": {"name": "r²SCAN+rVV10 supercell at one k-point, searched from several starting structures in PBEsol, corrected for its size, and set against HSE06's band edges", "program": "VASP 6.6.1, with our DFT code for the band edges and the permittivity, and pydefect 0.10.1 for the correction"}, "notes": ["Charges from +4 to −2 were calculated, in a supercell of 48 atoms whose images lie 10.4 Å apart. There, at one mean-value k-point, away from Γ, VASP relaxed 25 defect structures with PBEsol, and then, with r²SCAN+rVV10, the best at each charge that the defect held. A relaxation stops, often at its first step in the second functional, once it is predicted to gain under 4 meV more in the first or 8 meV in the second, and that gain is counted. One that runs out of steps may have up to 50 meV left. The size correction (after Kumagai and Oba) uses a static permittivity of 5.2.", "Where Nb has a partly filled d or f shell, its levels are less sure, since r²SCAN misplaces such a shell.", "Each charge's spin was chosen at a k-point that splits degenerate levels, and in PBEsol unless another came close there, so a higher one may be the true one. Only the nearest neighbours are listed, so longer bonds may be left out. HSE06 often makes so wide a gap too narrow, by a few tenths of an eV or, in the widest, by over 2 eV, so levels may lie further from one edge or both than is given, and one just inside the true gap may be missed. The edges' error also passes into the formation energies of charged states, and of those with a shallow or localised carrier.", "The remaining notes are on the crystal's structure and ground state.", "r²SCAN+rVV10 puts Cu's and Ag's filled d levels too high, so such a compound's gap is typically 0.6 to 1.1 eV too narrow, and can close."], "caution": "Some of these results are doubtful; see the notes after them.", "structure": {"cell": {"a": 5.988}, "sites": [["Ag", "3c", 0, 0.5, 0.5], ["Nb", "1b", 0.5, 0.5, 0.5], ["S", "4e", 0.2741, 0.2741, 0.2741]], "relaxed_in": "r²SCAN+rVV10", "starting_structure": "a calculated one, made by putting other elements into a structure from the Materials Project or the Crystallography Open Database and relaxing it with the learned potential PET-OMat"}, "values": {"host_band_gap_eV": 2.56, "stable_charges": [1, 0, -1], "transition_levels": [{"charges": "+1/0", "above_valence_band_eV": 0.91, "below_conduction_band_eV": 1.65}, {"charges": "0/-1", "above_valence_band_eV": 2.15, "below_conduction_band_eV": 0.41}], "formation_energy_with_fermi_level_at_valence_band_top_eV": {"+2": 2.2, "+1": 2.02, "0": 2.93, "-1": 5.08}, "formation_energy_with_fermi_level_in_mid_gap_eV": 2.93, "growth_for_these_energies": {"favours_the_defect": "most", "chemical_potentials_from_elements_at_0_K_eV": {"Nb": -3.24, "Ag": -0.03}, "in_equilibrium_with": ["the phases into which the crystal would decompose, in its place", "solid Ag₂S from the Materials Project", "solid AgNbS₃ (structure by analogy)", "solid AgNbS₂ from OQMD"]}, "opposite_growth": {"chemical_potentials_from_elements_at_0_K_eV": {"Nb": -3.7, "Ag": -0.12}, "in_equilibrium_with": ["the phases into which the crystal would decompose, in its place", "solid Ag₂S from the Materials Project", "solid AgNbS₃ (structure by analogy)", "solid AgS₂ (structure by analogy)"], "adds_to_formation_energy_eV": 0.37}, "unpaired_electrons": {"+1": 1, "0": 0, "-1": 1}, "capture_of_a_carrier": {"charge_before": 1, "captures": "electron", "zero_phonon_line_eV": 1.65, "relaxation_energy_eV": 0.06, "mean_phonon_energy_meV": null, "huang_rhys_factor": null, "classical_barrier_to_nonradiative_capture_eV": null, "emission_peak_if_radiative_eV": 1.59, "emission_width_at_300_K_eV": 0.13}}, "ground_state": {"method": "r²SCAN+rVV10", "program": "our DFT code", "energy_above_hull_meV_per_atom": 41, "magnetic_order": "none"}, "notes_on_the_results": {"notes": ["Aligned by the mean electrostatic potential, HSE06's valence-band top lies 0.41 eV below r²SCAN+rVV10's, and its conduction-band bottom 0.31 eV above r²SCAN+rVV10's, whose gap is 1.84 eV with the supercell's settings. Unless it is said below, a deep level stays put while those edges move, so its depth changes by that edge's shift.", "At a charge of +1, with one unpaired electron and 83% of the atoms' spin on three Nb, it has 4 S at 2.39 Å and 2 Nb at 3.01 Å, where Ag had 4 S at 2.52 Å and 2 Nb at 2.99 Å. At a charge of 0, it has 4 S at 2.38 Å and 2 Nb at 3.02 Å, where Ag had 4 S at 2.52 Å and 2 Nb at 2.99 Å. At a charge of −1, with one unpaired electron and 52% of the atoms' spin on one Nb, it has 4 S at 2.39 Å and 2 Nb at 3.01 Å, where Ag had 4 S at 2.52 Å and 2 Nb at 2.99 Å.", "These energies put the crystal 41 meV per atom above its competing phases of other formulas, so it is taken as level with them, which narrows the chemical potentials' range or fixes them.", "At a charge of +1 the defect can capture an electron from the conduction-band bottom, which frees 1.65 eV. The atoms then move, by 2.6 amu^½ Å in mass-weighted distance, and give 0.06 eV to phonons, so the emission peaks at 1.59 eV. Of that relaxation, 0.02 eV is the correction for the cell's size, mostly for the ions' polarisation beyond it. The motion and its forces are only those within the cell. They relax too little within the cell for the phonons' energy to be told from noise, but by a classical estimate the band is 0.13 eV wide at half its height at 300 K. As it came, that energy is 28 meV, for a Huang–Rhys factor of 2.1, which is only for information. The two states' parabolas cross 10.9 eV up, which is the classical barrier to capture without light. Any error in HSE06's gap passes into these energies. This isn't the light of a transition within Nb's own d or f shells, which wasn't calculated. With so little relaxation the barrier can't be told from noise either. In our tests in GaN, this method's emission peaks were 0.15 to 0.9 eV too low.", "These numbers aren't settled, and are only for information. With the Fermi level at the valence-band top, the formation energy came out at 8.05 eV at a charge of −2.", "With the Fermi level at the valence-band top, the formation energy is 3.35 eV at a charge of +3. By these runs that charge is never stable, and in a larger cell the defect may not keep it."], "on_the_method": {"known_error": "This sort of defect wasn't checked systematically, but donors' levels deeper than 0.1 eV were 0.4 eV from measured ones on average, and anion vacancies' 0.6 eV; formation energies were 0.5 eV off for Schottky and Frenkel pairs, nearly all in halides, and a like calculation of neutral oxygen vacancies was 0.8 eV off."}}, "run_times": {"this_property": ["Our DFT code, r²SCAN single point, 2 runs (8 atoms): 8 s (54 k-points) and 12 s (256 k-points) on 4 vCPUs (AMD EPYC).", "Our DFT code, r²SCAN single point with band energies, 2 runs (8 atoms, 54 k-points): 11 s (bands at 19 k-points) and 13 s (bands at 13 k-points) on 4 vCPUs (AMD EPYC).", "Our DFT code, HSE06 single point with band energies (8 atoms, 54 k-points, bands at 2 k-points): 43 s on 16 vCPUs (AMD EPYC).", "Our DFT code, r²SCAN single point with band energies (8 atoms, 5×5×5 k-mesh, bands at 4 k-points): 6 s on 4 vCPUs (Intel Xeon).", "Our DFT code, r²SCAN DFPT Γ-point phonons, permittivity and Born charges with their ground state (8 atoms, 5×5×5 k-mesh, further k-points of its own for the field's response): 26 s on 16 vCPUs (AMD EPYC).", "pydefect, finite-size charge corrections, 25 runs: 2 to 4 s each on 4 vCPUs (AMD EPYC), summing to 67 s.", "Its runs, timed or not, include those on the perfect crystal, and any on an element, but not those behind its hull of competing phases."]}}